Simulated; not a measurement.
{"formula": "Y6InGa2", "space_group": "Immm", "property": "orbital make-up of the electronic states", "method": {"name": "r²SCAN, with Löwdin's projections of the states", "program": "our DFT code", "known_error": "In our tests on 61 crystals, our DFT code and VASP agreed within 0.05 eV on a centre and 1 point on a share nine times in ten, but another choice of orbitals often changes a share by 10 to 60% of itself, and typically moves a centre by 0.1 eV, or by 0.3 for an early metal's d and 0.7 for a metal's p."}, "notes": ["Our DFT code projects the states on free atoms' orbitals, made orthogonal by Löwdin's method, and our own script averages over energy, so counts and shares are approximate.", "A shell's centre is the mean energy of the middle 80% of its filled states, over all its element's atoms, and its marks are the means around their 10% and 90% points. Its count includes its share of the bonds, so a formally empty shell has one too.", "Energies are from the Fermi level, and states are counted down to −17 eV. A shell may have gaps between its marks, so its centre is a mean and needn't be a level. Weight in a distant band can pull a mark far out, and the centre too.", "Densities of states are of both spins, and are converged to about 5%, except beside narrow peaks and in dips. Those at the Fermi level are averaged over about 0.1 eV, so beside a steep edge they take in its tail.", "The rest of the states lies in shells that aren't named, such as most elements' outer s, or in no orbital, as between the atoms. Most metals' empty p shells aren't projected on, so their neighbours' counts and shares take in part of that weight.", "The d shell of Y is wide enough to take in part of the neighbours' states, so its weight in the filled states and at the Fermi level can be too high.", "These states are calculated without spin–orbit coupling, which would split In 5p."], "structure": {"cell": {"a": 9.678, "b": 9.722, "c": 10.621}, "sites": [["Y", "8l", 0, 0.1999, 0.239], ["Y", "8m", 0.3008, 0, 0.3205], ["Y", "8n", 0.278, 0.1816, 0], ["In", "2a", 0, 0, 0], ["In", "2c", 0.5, 0.5, 0], ["Ga", "4g", 0, 0.351, 0], ["Ga", "4j", 0.5, 0, 0.1193]], "relaxed_in": "r²SCAN", "starting_structure": "a calculated one from the Alexandria database"}, "values": {"filled_shells": {"Y 4d": {"electrons_per_atom": 1.9, "centre_eV": -1.35, "lower_mark_eV": -4.4, "upper_mark_eV": -0.3}, "In 5s": {"electrons_per_atom": 1.2, "centre_eV": -5.71, "lower_mark_eV": -6.6, "upper_mark_eV": -3.7}, "In 5p": {"electrons_per_atom": 2.6, "centre_eV": -1.74, "lower_mark_eV": -3.3, "upper_mark_eV": -0.8}, "Ga 4s": {"electrons_per_atom": 1.1, "centre_eV": -6.33, "lower_mark_eV": -7.7, "upper_mark_eV": -3.8}, "Ga 4p": {"electrons_per_atom": 2.6, "centre_eV": -1.74, "lower_mark_eV": -4.3, "upper_mark_eV": -0.6}}, "states_at_the_fermi_level_per_eV_per_atom": 0.5, "mean_states_per_eV_per_atom_in_ranges_from_the_fermi_level": {"−1.5 to 0 eV": 0.94, "−0.3 to 0 eV": 0.49, "0 to 0.3 eV": 0.81, "0 to 1.5 eV": 1.0}, "shares_at_the_fermi_level_percent": {"Y 4d": 80, "Ga 4p": 8, "In 5p": 2, "the rest": 9}, "states_at_the_fermi_level_per_eV_per_atom_of_its_element": {"Y 4d": 0.61, "In 5s": 0.012, "In 5p": 0.093, "Ga 4s": 0.009, "Ga 4p": 0.18}}, "ground_state": {"method": "r²SCAN", "program": "our DFT code", "energy_above_hull_meV_per_atom": 3, "magnetic_order": "none"}, "notes_on_the_results": {"notes": ["Within 1.5 eV of the Fermi level the density of states, per eV and atom and averaged over about 0.1 eV, is highest (1.40) at −0.65 eV. It stays above half of that from −1.43 to −0.43 eV. Within 1.5 eV of the Fermi level it is lowest (0.45) at −0.10 eV."]}, "run_times": {"this_property": ["Our DFT code, r²SCAN single point with density of states (18 atoms, 5×5×5 k-mesh, 10×10×10 k-mesh for the density of states): 58 s on 16 vCPUs (AMD EPYC)."]}}